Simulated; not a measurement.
{"formula": "C26H20B2Cl2N4O4", "space_group": "P-1", "property": "effective masses", "method": {"name": "r²SCAN+rVV10 without spin–orbit coupling or phonons, as the bare bands' conductivity masses, averaged over each edge's carriers at 300 K", "program": "The DFT code and BoltzTraP2 26.3.1"}, "notes": ["A carrier's mass is the harmonic mean over directions.", "The distance to the next band is the least at one k-point, among the states within 0.1 eV of the edge.", "Values are capped at 50 mₑ. A heavier mass is only rough, and the interpolation's noise can make it far too light.", "Coordinates of k are in the reciprocal axes of the conventional cell."], "caution": "The crystal's structure or ground state is in some doubt; see the notes after the results.", "values": {"electron_mass_mₑ": 8.9, "electron_masses_by_direction_mₑ": {"along a": 3.0, "at 10° from [011]": "over 50", "at 7° from [01−1]": "over 50"}, "electron_density_of_states_mass_mₑ": 9.5, "effective_density_of_conduction_states_at_300_K_per_cm3": 7.3e+20, "conduction_bottom_at": "zone-boundary point k = (0.5, 0, −0.5)", "distance_to_the_next_conduction_band_eV": 1.89, "hole_mass_mₑ": 4.0, "hole_masses_by_direction_mₑ": {"at 11° from [011]": 1.9, "at 7° from [11−1]": 8.5, "at 27° from a": 10}, "hole_density_of_states_mass_mₑ": 5.1, "effective_density_of_valence_states_at_300_K_per_cm3": 2.9e+20, "valence_top_at": "zone-boundary point k = (0.5, 0, −0.5)", "distance_to_the_next_valence_band_eV": 0.1}, "structure": {"cell": {"a": 6.608, "b": 9.403, "c": 10.296, "alpha": 111.38, "beta": 92.48, "gamma": 98.26}, "sites": [["C", "2i", 0.0163, 0.1978, 0.1339], ["C", "2i", 0.0407, 0.7252, 0.734], ["C", "2i", 0.0794, 0.0272, 0.5579], ["C", "2i", 0.0875, 0.7752, 0.3229], ["C", "2i", 0.1025, 0.6412, 0.204], ["C", "2i", 0.1263, 0.8399, 0.9816], ["C", "2i", 0.2344, 0.6853, 0.7147], ["C", "2i", 0.2492, 0.8316, 0.4387], ["C", "2i", 0.2701, 0.5703, 0.1981], ["C", "2i", 0.3237, 0.8026, 0.9678], ["C", "2i", 0.3737, 0.7247, 0.8323], ["C", "2i", 0.4199, 0.7537, 0.4286], ["C", "2i", 0.4302, 0.6279, 0.311], ["H", "2i", 0.021, 0.4005, 0.8806], ["H", "2i", 0.0821, 0.8996, 0.0852], ["H", "2i", 0.1683, 0.1682, 0.121], ["H", "2i", 0.2745, 0.6255, 0.6102], ["H", "2i", 0.2841, 0.4691, 0.1067], ["H", "2i", 0.2569, 0.1954, 0.8297], ["H", "2i", 0.4374, 0.4298, 0.6983], ["H", "2i", 0.4468, 0.019, 0.7003], ["H", "2i", 0.4611, 0.2022, 0.484], ["H", "2i", 0.5263, 0.6958, 0.8178], ["B", "2i", 0.4824, 0.8473, 0.0998], ["O", "2i", 0.3483, 0.2234, 0.9163], ["O", "2i", 0.4421, 0.9528, 0.2236], ["N", "2i", 0.072, 0.1521, 0.6733], ["N", "2i", 0.2415, 0.9552, 0.5532], ["Cl", "2i", 0.1384, 0.3248, 0.4119]], "relaxed_in": "r²SCAN+rVV10", "starting_structure": "a measured one from the Crystallography Open Database"}, "ground_state": {"method": "r²SCAN+rVV10", "program": "dft", "energy_above_hull_meV_per_atom": 270, "magnetic_order": "none"}, "notes_on_the_results": {"notes": ["Electrons, whose edge lies at the zone-boundary point k = (0.5, 0, −0.5): 3.03 mₑ along a, 180 at 10° from [011] and 4200 at 7° from [01−1], with a harmonic mean of 8.94. Their density-of-states mass, with all bands and valleys, is 9.48 mₑ. At the edge's own wavevector, the next band lies 2.10 eV higher. Among the states within 0.1 eV of the edge, that vertical distance falls to about 1.89 eV.", "The remaining notes are on the crystal's structure and ground state.", "Its volume ends 7% smaller than in the measured structure from which it began. The calculation leaves out thermal and zero-point expansion.", "In our tests on crystals of molecules, so narrow a gap in r²SCAN+rVV10 was typically 25 to 40% narrower than HSE06's, which may itself be too narrow."], "on_the_method": {"known_error": "We have no test on crystals of molecules or on bands as narrow as its electrons' and holes', whose masses depend strongly on the functional, and whose real carriers often hop as small polarons."}}, "run_times": {"this_property": ["r²SCAN+rVV10 single point with band energies, 6 runs (58 atoms, 24 k-points): from 8 s (bands at 1 k-point) to 2.0 min (bands at 320 k-points) on 16 vCPUs, summing to 4.5 min.", "BoltzTraP2, band interpolation and Boltzmann transport (58 atoms, 5 bands, 415 irreducible k-points): 3 s on 4 vCPUs (AMD EPYC).", "Together these used 72 vCPU-minutes."]}}